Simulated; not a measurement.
{"formula": "Rb3PaU3S8", "space_group": "R-3m", "property": "band gap", "method": {"name": "HSE06, without phonons or spin–orbit coupling", "program": "dft", "known_error": "We have no test on such magnets, and in our tests on four magnetic dioxides of actinides HSE06 missed the measured gap by 0.3 eV on average."}, "notes": ["HSE06 with spin–orbit coupling isn't set up here for magnets.", "Spin–orbit coupling, which is left out, splits a partly filled f shell, and may change this gap markedly.", "The remaining notes are on the crystal's structure and ground state.", "Few compounds of Pa have been made, so a missing competing phase is likelier than usual.", "A partly filled 5f shell has several states in r²SCAN, and a calculation can end in one that is up to 0.1 eV per atom above the lowest, with another gap and another ranking of the magnetic orders.", "The ground state's moments on protactinium and uranium are the spins alone, without the orbital moments that spin–orbit coupling brings. The real moments on protactinium and uranium, and their order, may be quite different, or they may vanish.", "r²SCAN puts the filled 5f levels of protactinium and uranium too high and the empty ones too low, which can close a gap, and then makes its magnetic order unreliable.", "r²SCAN+rVV10 can give a metal moments that are too large, or that the real one lacks, and can choose the wrong order."], "caution": "The crystal's structure or ground state is in some doubt; see the notes after the results.", "structure": {"cell": {"a": 8.183, "c": 23.287}, "sites": [["Rb", "9d", 0.5, 0, 0.5], ["Pa", "3a", 0, 0, 0], ["U", "9e", 0.5, 0, 0], ["S", "6c", 0, 0, 0.2671], ["S", "18h", 0.1632, 0.8368, 0.0644]], "relaxed_in": "r²SCAN+rVV10", "starting_structure": "a calculated one from the Alexandria database"}, "values": {"band_gap_eV": 0.4, "gap_type": "direct", "valence_top_at": "Γ", "conduction_bottom_at": "Γ", "least_direct_gap_eV": 0.4, "band_gap_with_spin_orbit_eV": null}, "ground_state": {"method": "r²SCAN+rVV10", "program": "dft", "energy_above_hull_meV_per_atom": 28, "band_gap_eV": 0.0, "band_gap_with_spin_orbit_eV": 0.0, "magnetic_order": "ferromagnetic", "kind_of_order_is_decided_in_this_method": false}, "notes_on_the_results": {"notes": ["Both edges belong to the majority spin.", "The remaining notes are on the crystal's structure and ground state.", "The magnetic order is undecided, since the lowest states are too close to rank with confidence.", "The ground state's bands, in r²SCAN+rVV10, touch or overlap only slightly, and that functional can close a real gap.", "Spin–orbit coupling takes the ground state's density of states at the Fermi level from 0.12 to 0.32 per eV per atom."]}, "run_times": {"this_property": ["HSE06 single point with band energies, 2 runs (15 atoms, 50 k-points, spin-polarised): 12 min (bands at 3 k-points) and 12 min (bands at 4 k-points) on 16 vCPUs (AMD EPYC).", "HSE06 single point with band energies (15 atoms, 50 k-points, bands at 4 k-points, spin-polarised): 35 min on 32 vCPUs (Intel Xeon).", "PBEsol+U single point, 6 runs (15 atoms, 9 k-points, spin-polarised): 25 s to 10 min each on 4 vCPUs (Intel Xeon), summing to 30 min.", "PBEsol+U search for the lowest filling of the orbitals (15 atoms, 9 k-points, spin-polarised, light settings): 50 s on 4 vCPUs (Intel Xeon).", "PBEsol+U single point, with its SCF unconverged (15 atoms, 9 k-points, spin-polarised): 9.4 min on 4 vCPUs (Intel Xeon).", "Together these used 28 vCPU-hours."]}}